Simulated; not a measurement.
{"material": "amorphous Fe₅₀B₂₅Ni₂₅", "nominal_atomic_percent": {"B": 25.0, "Fe": 50.0, "Ni": 25.0}, "how_its_cells_were_made": "The learned potential PET-OMat-S 1.0 cooled 4 melts of about 96 atoms (starting temperature 2400 to 2800 K) at 65 to 78 K/ps, with its pressure corrected to DFT's, to 45% of their starting temperature, and then to 300 K in a few ps. VASP, in r²SCAN at one k-point, with collinear spin from a ferromagnetic start, then relaxed each glass's atoms and volume at 0 K. So fast a quench leaves more disorder than a real glass has, and the composition may really crystallise or unmix.", "cell": "Number 2 of 4. One cell's values scatter about the glass's.", "atoms_in_the_cell": {"B": 24, "Fe": 48, "Ni": 24}, "structure": {"method": "A learned potential's quench, relaxed in r²SCAN by VASP.", "cubic_cell_side_angstrom": 9.857, "positions_angstrom": {"B": [[3.11, 2.74, 8.58], [9.37, 0.33, 4.51], [7.83, 6.34, 1.88], [7.1, 5.83, 6.26], [8.86, 7.39, 4.12], [2.54, 5.44, 0.71], [1.22, 2.84, 4.28], [9.62, 8.15, 7.79], [7.43, 2.43, 2.44], [4.23, 8.23, 1.35], [7.94, 2.09, 6.78], [9.32, 4.2, 9.01], [4.19, 1.84, 9.64], [1.78, 3.26, 5.89], [1.2, 2.22, 1.38], [8.17, 9.41, 1.05], [4.39, 1.96, 5.31], [7.01, 2.16, 8.27], [5.86, 1.16, 4.79], [4.38, 8.82, 6.96], [1.16, 9.51, 4.62], [2.24, 0.75, 1.74], [5.64, 4.94, 0.28], [2.69, 5.5, 3.97]], "Fe": [[1.46, 1.79, 7.51], [7.04, 6.46, 4.18], [9.2, 0.4, 6.77], [7.48, 4.17, 4.9], [9.13, 2.21, 8.51], [4.84, 5.54, 3.9], [0.9, 4.36, 7.45], [1.53, 4.29, 2.38], [1.26, 7.03, 4.15], [9.47, 7.88, 0.24], [2.38, 1.32, 5.29], [7.41, 9.02, 4.73], [3.2, 6.78, 2.41], [0.2, 8.71, 2.8], [5.7, 3.07, 3.78], [9.19, 3.14, 3.44], [1.33, 6.81, 6.85], [3.62, 8.88, 9.02], [5.25, 4.83, 6.1], [7.04, 4.46, 2.23], [6.3, 0.67, 2.78], [9.18, 3.03, 1.11], [6.42, 0.13, 6.76], [7.96, 4.22, 7.3], [5.22, 8.33, 3.29], [3.33, 4.87, 8.56], [3.21, 3.51, 4.13], [3.51, 7.3, 5.04], [0.16, 0.55, 0.7], [4.03, 1.3, 3.35], [5.71, 7.44, 5.9], [5.59, 2.67, 1.19], [2.77, 9.08, 3.3], [5.83, 8.18, 8.32], [4.25, 6.64, 0.03], [4.49, 9.64, 5.15], [2.24, 9.01, 6.39], [5.19, 3.27, 8.6], [4.23, 0.37, 1.24], [7.31, 6.8, 9.73], [8.61, 0.81, 2.63], [1.44, 3.7, 9.71], [7.79, 7.67, 7.03], [7.53, 1.44, 0.48], [9.71, 8.37, 5.61], [8.08, 9.47, 8.79], [2.05, 8.65, 0.98], [9.19, 5.56, 3.2]], "Ni": [[2.34, 1.17, 9.61], [4.23, 4.67, 1.69], [9.65, 2.73, 5.86], [9.31, 6.15, 8.29], [3.77, 6.96, 7.46], [3.87, 0.91, 7.42], [7.31, 3.94, 9.56], [5.72, 0.77, 9.01], [5.82, 6.56, 1.83], [7.7, 8.16, 2.47], [1.07, 9.31, 8.53], [0.93, 4.7, 4.79], [3.14, 2.61, 1.55], [6.02, 2.54, 6.39], [9.06, 5.97, 5.74], [7.77, 1.6, 4.83], [6.15, 8.86, 0.75], [5.94, 5.68, 8.15], [3.57, 3.14, 6.68], [9.13, 5.37, 0.74], [2.87, 5.24, 5.98], [1.82, 6.82, 9.17], [1.07, 1.22, 3.24], [1.03, 6.55, 1.64]]}}, "density": {"method": "The volume that VASP's r²SCAN gave after the learned potential's quench.", "known_error": "Against 31 measured amorphous metals it was 3% high on average, and its root-mean-square error in a change was 9%.", "g_per_cm3": 7.54}}